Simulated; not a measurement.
{"formula": "Tb2O2Te", "space_group": "I4/mmm", "property": "lattice thermal conductivity", "of": {"temperature_K": 300}, "method": {"name": "harmonic phonons by finite displacements in r²SCAN", "program": "Our DFT code for the forces and phonopy 4.13 for the interpolation, with our own scripts for the force constants and sums", "known_error": "In our tests of r²SCAN, 11 of 136 crystals with a measured structure had an imaginary mode, and in 7 crystals whose lowest mode was at 20i to 73i cm⁻¹, VASP's lay within 9 cm⁻¹ of it."}, "notes": ["Wavevectors q are in the reciprocal axes of the conventional cell.", "Our tests of these vibrations against measurement had no crystal with a partly filled 4f shell in the core.", "The values leave out spin–orbit coupling.", "The remaining notes are on the crystal's structure and ground state.", "Tb is calculated as trivalent, with its 4f electrons held in the core, so their moment and levels are left out. Its PAW file is pslibrary's, regenerated with an added f projector that was set by agreement with VASP.", "Tb's filled 4f level can really lie above the anions' bands, and narrow the gap greatly.", "The gap in r²SCAN is typically 20 to 30% too narrow, by our tests.", "The ground state's values with spin–orbit coupling are our DFT code's without it, plus the changes that VASP finds in r²SCAN, since our DFT code can't add it with our PAW files that hold 4f electrons in the core."], "structure": {"cell": {"a": 3.932, "c": 12.508}, "sites": [["Tb", "4e", 0, 0, 0.3377], ["O", "4d", 0, 0.5, 0.25], ["Te", "2a", 0, 0, 0]], "relaxed_in": "r²SCAN", "starting_structure": "a measured one from the Crystallography Open Database"}, "values": {"conductivity_W_per_m_K": null}, "ground_state": {"method": "r²SCAN", "program": "our DFT code", "energy_above_hull_meV_per_atom": 0, "magnetic_order_without_4f_moments": "none"}, "notes_on_the_results": {"notes": ["No conductivity was calculated, since the Boltzmann equation needs every phonon to be real.", "There are imaginary modes at 2 of the 10 wavevectors that were calculated. The lowest calculated mode is 24i cm⁻¹ at q = (1/2, 0, 1/2). It has 100% of its kinetic energy on Te, and moves the atoms mostly perpendicular to c. Te moves furthest. So the crystal would probably distort at 0 K, unless zero-point motion prevents it. Heat can make such a structure stable, which harmonic phonons can't show."]}, "run_times": {"this_property": ["Our DFT code, r²SCAN single point, 18 runs: from 8 s (5 atoms, 256 k-points) to 49 s (10 atoms, 128 k-points) on 4 vCPUs (AMD EPYC), summing to 10 min.", "Our DFT code, r²SCAN single point, 18 runs (20 atoms, 64 k-points): 15 to 26 s each on 16 vCPUs (AMD EPYC), summing to 6.1 min.", "Our DFT code, r²SCAN DFPT permittivity and Born charges with their ground state (5 atoms, 147 k-points, 256-point k-mesh for the field's response in a reduced basis, 1,440-point k-mesh for the sum of the electric susceptibility): 3.1 min on 4 vCPUs (AMD EPYC).", "phonopy, phonon spectrum and thermal properties from given force constants (5 atoms): 2 s on 4 vCPUs (Intel Xeon).", "phonopy, phonon density of states from given force constants (5 atoms): 2 s on 4 vCPUs (Intel Xeon).", "Together these used 2.5 vCPU-hours."]}}